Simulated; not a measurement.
{"material": "amorphous SiO₂/largely crystalline HfO₂ with an oxide layer of 75% Pr and 25% Zr", "family": "dipole layers between amorphous silica and largely crystalline hafnia", "design": {"dopant": "Zr", "codopant": "Pr", "share": 75}, "added_cations_1e14_per_cm2": {"Pr": 5.44, "Zr": 1.81}, "method": "Learned potentials made this structure. NEP89 quenched the two films, and PET-MAD relaxed them, and then, with every mass set to 25 u, melted the middle of the stack at 5000 K, held it at 3200 K for 4.5 ps, cooled it to 1400 K in 9 ps and then to 100 K, and relaxed it. r²SCAN in our DFT code at 500 eV (PAW, Γ point, dipole correction) then relaxed it for up to 12 steps, towards 0.12 eV/Å. Atoms tagged 0 stayed where the potentials put them, and those tagged 2 moved as one body. The undoped stacks' and crystalline oxides' values were calculated beforehand in our DFT code, with the same PAW files. A threshold shift is the vacuum step of a blank, which is the same stack with a layer of HfO₂, less this stack's. The learned potential is poor for open 4f shells, so it melted La in place of Pr, and only the DFT relaxation tells the two apart. There Pr is trivalent, with its 4f electrons held in the core, so their levels are left out of the gap.", "check_against_measurements": "This method missed its check: for six elements, differences between mean shifts were 0.32 V off, where 0.25 was allowed and predicting no change gives 0.44. That supports a large change's direction, and not its size. The other quantities are unchecked. No measured shift was compared for Pr. No measured shift was compared for Zr.", "limits": "There is no silicon channel, gate metal or fixed charge, and the layer was put at the interface by hand. The potentials have no explicit long-range electrostatics. PET-MAD's energies favour large dipoles more than r²SCAN's do, so it probably exaggerates differences between layers. The slab's free faces can set its gap. The melt's height is fixed by an assumed volume for each oxide, which the added thickness mostly repeats.", "note": "This is one small glass. Its step scatters from glass to glass by 0.6 to 1.2 V, depending on the layer, so only the mean of many is a prediction. A state's shares are as our DFT code divides it among the atoms, and another division would give other shares.", "caution": "Some of these results are doubtful; see the notes after them.", "zero_of_the_shifts": "The blank only adds HfO₂ to HfO₂, which should shift nothing, yet its vacuum step lies 0.26 ± 0.05 V from that of the stack with no layer, for an unknown cause. So the zero of these shifts is unsure by about that much, and those from the blank were mostly more negative than the measured ones.", "threshold_shift_of_all_cells_V": {"mean": -0.411, "standard_error": 0.062, "cells": 128, "mean_from_the_stack_with_no_layer": -0.146}, "r2SCAN": {"vacuum_step_hafnia_less_silica_eV": -2.799, "slab_gap_eV": 3.502, "highest_filled_state_shares": {"O": 0.95, "Si": 0.03, "Hf": 0.0, "Pr": 0.02, "Zr": 0.0}, "lowest_empty_state_shares": {"O": 0.4, "Si": 0.0, "Hf": 0.59, "Pr": 0.01, "Zr": 0.0}, "threshold_shift_V": 0.938, "largest_force_left_eV_per_angstrom": 0.109, "dopants": {"Pr": {"effective_coordination_number": 5.13, "oxygen_bond_angstrom": 2.395, "share_of_its_oxygens_on_Si": 0.6, "share_of_its_oxygens_on_Hf": 0.48}, "Zr": {"effective_coordination_number": 4.68, "oxygen_bond_angstrom": 2.043, "share_of_its_oxygens_on_Si": 0.33, "share_of_its_oxygens_on_Hf": 0.56}}, "Si_O_Si_bridges": 40, "oxygens_on_one_Si": 16, "O_O_bonds": 0}, "structure_from_the_learned_potentials": {"cell_angstrom": [10.5, 10.5, 29.0], "elements": "O O O O Si O Si O O O O O Si O O Si Si Si O Si Si O O O Si O Si O O Si O O O Si O O O O O Si Si O O Si O O O O O Si Si O O O O O O Si Si O Si O O O Si Si O O Si O O Si O Hf Hf O O O O O O O O O O O O Hf O O Hf Hf O O O Hf Hf O O Hf O Hf Hf O Hf Hf Hf Hf O O Hf O Hf O O O O O O O O O O Hf O O O O Hf Hf Hf Hf O O O O Hf O Hf O O Hf O O Pr O O O O Pr O O Zr Pr O O O Pr O Pr Pr Zr O O O", "tags": "010011110010000101000110111100010010000011101100100010111111000110101101212112222211122112221222111211121121112222121111211121222112122222212111111111111111111111111", "positions_angstrom": [[7.958, 3.794, 7.426], [6.249, 8.578, 9.768], [5.118, 6.359, 5.126], [9.864, 5.05, 5.875], [2.898, 9.704, 9.33], [0.829, 2.824, 9.628], [0.915, 1.315, 10.211], [7.493, 8.36, 12.033], [9.252, 0.925, 7.577], [0.346, 1.408, 5.444], [3.582, 4.705, 13.15], [6.62, 9.999, 7.44], [1.799, 3.466, 8.388], [5.679, 4.941, 7.214], [5.818, 0.955, 5.267], [8.148, 1.234, 16.456], [1.825, 1.175, 6.122], [6.939, 7.496, 10.769], [1.164, 7.209, 6.333], [4.845, 2.131, 5.817], [5.746, 4.946, 5.582], [6.262, 3.635, 9.506], [4.753, 2.771, 12.08], [1.703, 10.051, 6.127], [0.087, 10.44, 12.648], [6.701, 0.293, 16.36], [7.112, 3.437, 14.528], [5.453, 3.077, 14.659], [5.318, 7.782, 7.455], [0.31, 5.913, 6.907], [3.46, 8.271, 5.781], [3.162, 3.907, 9.069], [8.858, 8.914, 8.606], [5.643, 9.071, 8.389], [2.778, 8.698, 10.598], [2.117, 8.838, 8.206], [7.311, 4.863, 5.117], [4.976, 3.59, 5.065], [1.847, 2.175, 7.41], [2.095, 8.552, 6.607], [9.456, 7.514, 9.187], [5.89, 6.385, 11.174], [7.782, 0.659, 9.779], [9.296, 1.217, 5.948], [7.422, 9.164, 14.454], [2.34, 0.642, 9.816], [4.357, 10.012, 8.707], [9.771, 6.56, 7.932], [8.267, 6.857, 10.063], [6.4, 3.652, 7.898], [5.002, 7.804, 5.855], [8.697, 2.614, 5.372], [0.327, 7.596, 10.067], [8.28, 0.032, 5.398], [10.342, 0.214, 9.74], [9.603, 0.606, 16.503], [7.608, 3.62, 13.048], [8.945, 0.038, 8.897], [7.511, 9.717, 12.885], [1.997, 6.737, 12.02], [6.719, 10.214, 5.802], [3.318, 1.574, 5.544], [5.481, 2.404, 7.328], [2.312, 2.607, 18.123], [1.43, 7.983, 11.182], [8.514, 4.124, 5.929], [0.666, 1.283, 11.869], [6.064, 8.851, 5.178], [4.192, 3.242, 13.506], [6.171, 7.986, 16.472], [1.253, 4.799, 7.639], [6.307, 9.343, 15.589], [6.362, 2.458, 22.111], [9.012, 9.448, 19.84], [7.827, 2.455, 23.503], [1.776, 0.612, 16.497], [10.187, 4.239, 20.287], [1.109, 5.958, 22.114], [1.109, 9.462, 22.111], [1.112, 2.461, 22.12], [9.085, 9.471, 21.913], [3.873, 7.712, 23.87], [7.694, 0.766, 20.148], [7.67, 2.016, 17.84], [10.231, 7.661, 20.199], [6.679, 4.203, 23.933], [3.836, 9.472, 21.914], [0.893, 0.878, 18.396], [0.578, 0.126, 14.185], [3.871, 4.21, 23.88], [5.249, 7.706, 22.404], [7.832, 5.955, 23.502], [7.736, 7.695, 20.162], [1.434, 7.71, 23.923], [9.087, 2.459, 21.921], [5.243, 0.708, 22.403], [3.964, 7.729, 16.35], [10.235, 0.695, 20.268], [7.519, 6.212, 18.107], [10.493, 0.711, 22.406], [4.958, 0.736, 20.291], [6.358, 7.796, 18.653], [3.613, 9.399, 19.859], [6.684, 7.706, 23.929], [3.55, 5.947, 19.758], [6.298, 0.593, 18.733], [7.832, 9.46, 23.5], [3.629, 2.529, 19.73], [10.23, 2.477, 18.479], [0.674, 5.161, 14.284], [2.581, 5.958, 23.5], [6.359, 9.457, 22.114], [2.58, 2.459, 23.508], [9.119, 4.21, 23.877], [2.287, 8.132, 14.808], [1.428, 0.708, 23.932], [2.145, 5.873, 18.211], [2.431, 7.772, 19.917], [2.43, 8.617, 17.376], [7.684, 4.124, 19.649], [9.118, 0.707, 23.878], [4.969, 2.135, 18.095], [2.414, 4.19, 20.086], [8.749, 5.912, 19.817], [6.676, 0.708, 23.929], [0.321, 3.95, 16.541], [3.87, 0.711, 23.876], [1.431, 4.212, 23.935], [10.496, 7.711, 22.401], [8.817, 2.474, 19.866], [0.914, 7.543, 18.46], [10.495, 4.207, 22.409], [7.574, 9.469, 18.388], [9.086, 5.961, 21.917], [9.124, 7.712, 23.87], [3.839, 5.956, 21.917], [2.58, 9.463, 23.498], [3.836, 2.463, 21.922], [5.244, 4.204, 22.408], [4.896, 4.247, 19.987], [6.36, 5.954, 22.118], [0.962, 4.185, 18.569], [5.0, 7.714, 20.278], [4.936, 9.521, 18.31], [9.475, 5.741, 15.934], [7.355, 4.597, 15.648], [0.105, 9.488, 18.428], [4.723, 6.492, 18.061], [10.49, 7.751, 16.466], [3.982, 1.219, 16.113], [2.482, 0.557, 19.62], [4.7, 9.539, 15.306], [2.313, 6.146, 13.926], [6.172, 4.375, 17.786], [3.727, 6.08, 15.434], [8.04, 2.187, 15.15], [3.02, 2.441, 14.364], [6.962, 2.091, 11.279], [8.971, 10.462, 12.661], [0.632, 2.575, 14.849], [4.429, 4.793, 10.645], [1.004, 9.311, 15.765], [0.684, 9.039, 12.167], [6.398, 0.313, 12.655], [10.11, 5.868, 18.292]]}, "structure_after_r2SCAN": {"cell_angstrom": [10.5, 10.5, 29.0], "elements": "O O O O Si O Si O O O O O Si O O Si Si Si O Si Si O O O Si O Si O O Si O O O Si O O O O O Si Si O O Si O O O O O Si Si O O O O O O Si Si O Si O O O Si Si O O Si O O Si O Hf Hf O O O O O O O O O O O O Hf O O Hf Hf O O O Hf Hf O O Hf O Hf Hf O Hf Hf Hf Hf O O Hf O Hf O O O O O O O O O O Hf O O O O Hf Hf Hf Hf O O O O Hf O Hf O O Hf O O Pr O O O O Pr O O Zr Pr O O O Pr O Pr Pr Zr O O O", "tags": "010011110010000101000110111100010010000011101100100010111111000110101101212112222211122112221222111211121121112222121111211121222112122222212111111111111111111111111", "positions_angstrom": [[7.958, 3.794, 7.426], [6.256, 8.594, 9.768], [5.118, 6.359, 5.126], [9.864, 5.05, 5.875], [2.9, 9.71, 9.32], [0.827, 2.829, 9.627], [0.94, 1.316, 10.185], [7.498, 8.378, 12.029], [9.252, 0.925, 7.577], [0.346, 1.408, 5.444], [3.747, 4.711, 13.102], [6.62, 9.999, 7.44], [1.799, 3.466, 8.388], [5.679, 4.941, 7.214], [5.818, 0.955, 5.267], [8.34, 1.335, 16.419], [1.825, 1.175, 6.122], [6.932, 7.508, 10.767], [1.164, 7.209, 6.333], [4.845, 2.131, 5.817], [5.746, 4.946, 5.582], [6.28, 3.633, 9.513], [4.858, 2.755, 12.052], [1.703, 10.051, 6.127], [0.137, 10.432, 12.607], [6.911, 0.358, 16.349], [7.257, 3.47, 14.48], [5.595, 3.095, 14.642], [5.318, 7.782, 7.455], [0.31, 5.913, 6.907], [3.46, 8.271, 5.781], [3.159, 3.903, 9.064], [8.858, 8.914, 8.606], [5.643, 9.071, 8.389], [2.768, 8.724, 10.6], [2.117, 8.838, 8.206], [7.311, 4.863, 5.117], [4.976, 3.59, 5.065], [1.847, 2.175, 7.41], [2.095, 8.552, 6.607], [9.446, 7.511, 9.184], [5.868, 6.416, 11.181], [7.8, 0.643, 9.777], [9.296, 1.217, 5.948], [7.599, 9.258, 14.42], [2.364, 0.663, 9.783], [4.357, 10.012, 8.707], [9.771, 6.56, 7.932], [8.262, 6.86, 10.072], [6.4, 3.652, 7.898], [5.002, 7.804, 5.855], [8.697, 2.614, 5.372], [0.316, 7.604, 10.074], [8.28, 0.032, 5.398], [10.363, 0.21, 9.74], [9.822, 0.78, 16.529], [7.692, 3.656, 12.986], [8.959, 0.033, 8.893], [7.576, 9.762, 12.828], [2.026, 6.704, 11.973], [6.719, 10.214, 5.802], [3.318, 1.574, 5.544], [5.481, 2.404, 7.328], [2.51, 2.628, 18.022], [1.442, 7.971, 11.166], [8.514, 4.124, 5.929], [0.75, 1.27, 11.854], [6.064, 8.851, 5.178], [4.342, 3.246, 13.479], [6.364, 8.052, 16.419], [1.253, 4.799, 7.639], [6.492, 9.425, 15.553], [6.551, 2.5, 22.039], [9.218, 9.486, 19.764], [8.016, 2.497, 23.432], [1.98, 0.616, 16.388], [10.387, 4.306, 20.226], [1.298, 6.0, 22.042], [1.298, 9.504, 22.039], [1.301, 2.503, 22.049], [9.274, 9.513, 21.841], [4.062, 7.754, 23.798], [7.89, 0.815, 20.088], [7.849, 2.125, 17.792], [10.438, 7.694, 20.124], [6.868, 4.245, 23.861], [4.025, 9.514, 21.843], [1.067, 0.909, 18.274], [0.603, 0.131, 14.157], [4.06, 4.252, 23.809], [5.438, 7.748, 22.332], [8.02, 5.997, 23.431], [7.936, 7.742, 20.106], [1.623, 7.752, 23.851], [9.276, 2.501, 21.85], [5.432, 0.75, 22.331], [4.176, 7.734, 16.253], [10.433, 0.718, 20.199], [7.743, 6.268, 18.044], [10.682, 0.753, 22.334], [5.15, 0.786, 20.229], [6.569, 7.832, 18.585], [3.804, 9.437, 19.781], [6.873, 7.748, 23.857], [3.752, 5.983, 19.673], [6.494, 0.643, 18.68], [8.021, 9.501, 23.428], [3.811, 2.558, 19.642], [10.443, 2.514, 18.479], [0.863, 5.116, 14.252], [2.77, 6.0, 23.428], [6.548, 9.499, 22.042], [2.769, 2.501, 23.436], [9.308, 4.252, 23.805], [2.556, 8.157, 14.675], [1.616, 0.75, 23.86], [2.352, 5.903, 18.146], [2.631, 7.81, 19.831], [2.648, 8.616, 17.28], [7.89, 4.182, 19.603], [9.307, 0.749, 23.806], [5.166, 2.192, 18.027], [2.616, 4.21, 20.007], [8.966, 5.966, 19.738], [6.865, 0.75, 23.857], [0.478, 3.939, 16.517], [4.058, 0.753, 23.805], [1.62, 4.254, 23.863], [10.685, 7.753, 22.329], [9.006, 2.524, 19.811], [1.12, 7.578, 18.362], [10.684, 4.249, 22.337], [7.776, 9.514, 18.337], [9.275, 6.003, 21.845], [9.312, 7.754, 23.798], [4.028, 5.998, 21.845], [2.769, 9.504, 23.426], [4.025, 2.505, 21.85], [5.432, 4.246, 22.336], [5.094, 4.283, 19.916], [6.549, 5.996, 22.046], [1.157, 4.219, 18.48], [5.199, 7.754, 20.21], [5.141, 9.574, 18.26], [9.692, 5.719, 15.866], [7.536, 4.618, 15.604], [0.295, 9.508, 18.342], [4.944, 6.499, 17.994], [10.728, 7.76, 16.337], [4.184, 1.28, 16.068], [2.676, 0.582, 19.507], [4.889, 9.631, 15.282], [2.478, 6.132, 13.847], [6.401, 4.402, 17.775], [3.897, 6.08, 15.378], [8.213, 2.225, 15.074], [3.167, 2.445, 14.319], [7.035, 2.12, 11.253], [9.03, 10.493, 12.552], [0.826, 2.535, 14.781], [4.489, 4.723, 10.638], [1.267, 9.294, 15.626], [0.716, 8.993, 12.212], [6.464, 0.367, 12.66], [10.321, 5.91, 18.203]]}, "notes_on_the_results": {"known_limit": "Where our DFT code holds a lanthanide's 4f shell in the core, it uses pslibrary's PAW files with an added f projector. That projector was set by agreement with VASP, so a repeat in VASP isn't wholly independent. "}, "run_times": ["melt and quench of 2 cells with the learned potential PET-MAD, 64 runs (165 atoms): 2,134 to 5,197 s each on 4 vCPUs (AMD EPYC, Intel Xeon).", "r²SCAN relaxation in our DFT code, 128 runs (165 atoms): 143 to 984 s each on 16 vCPUs (AMD EPYC, Intel Xeon).", "HSE06 single point in our DFT code, 4 runs (165 atoms): 661 to 1,002 s each on 16 vCPUs (AMD EPYC, Intel Xeon)."]}